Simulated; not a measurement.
{"formula": "CaSiO3", "space_group": "P-1", "property": "point defect", "of": {"defect": "interstitial O"}, "method": {"name": "HSE06 supercell at one k-point, with the atoms relaxed from where r²SCAN left them after a search in PBEsol, and corrected for its size, with r²SCAN's changes of energy in a larger supercell of 180 atoms", "program": "VASP 6.6.1, with our DFT code for the band gap and the permittivities, and pydefect 0.10.1 for the correction", "known_error": "This sort of defect wasn't checked systematically, but donors' levels deeper than 0.1 eV were 0.3 eV from measured ones on average, and anion vacancies' 0.5 eV; those tests had no larger supercell and no relaxation in the hybrid."}, "notes": ["Charges from +2 to −2 were calculated, in a supercell of 90 atoms whose images lie 10.5 Å apart. There, at one mean-value k-point, away from Γ, VASP relaxed 104 defect structures with PBEsol, and then, with r²SCAN, the best at each charge that the defect held. A relaxation stops, often at its first step in the second functional, once it is predicted to gain under 4 meV more in the first or 8 meV in the second, and that gain is counted. One that runs out of steps may have up to 50 meV left. The size correction (after Kumagai and Oba) uses a static permittivity of 7.9 to 9.8 by axis.", "Each charge's spin was chosen in PBEsol, at a k-point that splits degenerate levels, so a higher one may be the true one. Only its likeliest places were calculated, so a lower one may have been missed. Only the nearest neighbours are listed, so longer bonds may be left out.", "The remaining notes are on the crystal's structure and ground state.", "A real form can lie above another if it is made at high pressure or temperature. DFT can also misrank two forms, as r²SCAN puts rutile above anatase, and hcp Co above bcc.", "The gap in r²SCAN is typically 20 to 30% too narrow, by our tests."], "caution": "Some of these results are doubtful; see the notes after them.", "structure": {"cell": {"a": 6.654, "b": 6.696, "c": 9.274, "alpha": 69.76, "beta": 83.46, "gamma": 75.98}, "sites": [["Ca", "2i", 0.074, 0.4217, 0.3353], ["Ca", "2i", 0.2378, 0.2553, 0.0006], ["Ca", "2i", 0.4098, 0.768, 0.3525], ["Si", "2i", 0.0432, 0.0218, 0.6986], ["Si", "2i", 0.2704, 0.7737, 0.9844], ["Si", "2i", 0.3929, 0.6609, 0.7063], ["O", "2i", 0.0428, 0.7306, 0.4037], ["O", "2i", 0.1282, 0.6002, 0.0602], ["O", "2i", 0.1367, 0.0044, 0.8627], ["O", "2i", 0.1394, 0.1107, 0.2641], ["O", "2i", 0.2454, 0.9011, 0.6133], ["O", "2i", 0.2677, 0.471, 0.7432], ["O", "2i", 0.3858, 0.8434, 0.0947], ["O", "2i", 0.4124, 0.3836, 0.4058], ["O", "2i", 0.4537, 0.6899, 0.8648]], "relaxed_in": "r²SCAN", "starting_structure": "a measured one from the Crystallography Open Database"}, "values": {"host_band_gap_eV": 6.6, "stable_charges": [2, 1, 0, -2], "further_charges_may_be_stable": true, "transition_levels": [{"charges": "+2/+1", "above_valence_band_eV": 0.49, "below_conduction_band_eV": 6.11}, {"charges": "+1/0", "above_valence_band_eV": 1.08, "below_conduction_band_eV": 5.52}, {"charges": "0/-2", "above_valence_band_eV": 3.11, "below_conduction_band_eV": 3.5}]}, "ground_state": {"method": "r²SCAN", "program": "our DFT code", "energy_above_hull_meV_per_atom": 14, "magnetic_order": "none"}, "notes_on_the_results": {"notes": ["VASP then relaxed the perfect cell and five of the defect's structures in HSE06, on the same lattice. The perfect cell's atoms moved by up to 0.02 Å, which gained 0.03 eV, and the defect's structures were given the same moves beforehand. The valence-band top is the perfect cell's highest level, moved by r²SCAN's step from its k-point to the true top. The gap of 6.60 eV is HSE06's by our DFT code on r²SCAN's structure, plus the 0.01 eV by which relaxing widened it at the cell's k-point.", "With r²SCAN, VASP also relaxed the states that are stable or nearly so in a larger supercell, of 180 atoms whose images lie 13.3 Å apart, and corrected them likewise. That changed their energies by −0.06 eV at +2, −0.05 eV at +1, −0.01 eV at 0, −0.04 eV at −1 and −0.11 eV at −2. HSE06 wasn't run in that cell, and its energies at those charges are given the same changes.", "As the Fermi level rises through the gap, the defect's charge goes from +2 to +1, then 0, then −2. (+2/+1) lies 0.49 eV above the valence-band top and 6.11 eV below the conduction-band bottom. (+1/0) lies 1.08 eV above the valence-band top and 5.52 eV below the conduction-band bottom. (0/−2) lies 3.11 eV above the valence-band top and 3.50 eV below the conduction-band bottom. It takes more than one electron at once, but there the charge −1 lies 0.09 eV higher, so near that a negative U isn't shown.", "Counting from the valence-band top, the study from r²SCAN's energies, in HSE06's gap of 6.59 eV on r²SCAN's structure, has (+2/+1) at 0.23 eV; (+1/0) at 1.10 eV; (0/−1) at 2.98 eV; (−1/−2) at 3.08 eV.", "At a charge of −2, it has 1 Si at 1.70 Å and 3 Ca at 2.19 to 2.57 Å, and one O atom has moved 0.8 Å away from it. At a charge of 0, it has 1 O at 1.47 Å. At a charge of +1, with one unpaired electron and 92% of the atoms' spin on two O, it has 1 O at 1.32 Å. At a charge of +2, it has 2 O at 1.41 to 1.44 Å, and one Ca atom has moved 1.3 Å away from it.", "The defect's own relaxation in HSE06 gained 0.12 eV at +2, 0.11 eV at +1, 0.05 eV at 0, 0.04 eV at −1 and 0.03 eV at −2.", "The following capture's numbers are only for information, and aren't settled, since one of its two states isn't counted as stable. At a charge of 0 the defect can capture an electron from the conduction-band bottom, which frees 3.41 eV. Its luminescence isn't settled, since with the atoms held the charge of −1 didn't stay on the defect, so these numbers are only for information. The atoms then rearrange, by 17.4 amu^½ Å in mass-weighted distance, and give 4.11 eV to phonons, which is more than that, so it gives off no light. Of that relaxation, 0.28 eV is the correction for the cell's size, mostly for the ions' polarisation beyond it. The motion and its forces are only those within the cell. An atom moves by 1.5 Å or more, so that distance is too long if a like site lies nearer. By the forces that set off that motion, the phonons' mean energy is 7 meV, and so the Huang–Rhys factor is 614. The two states' parabolas cross 0.03 eV up, which is the classical barrier to capture without light. Any error in HSE06's gap passes into these energies. This capture is at the level (0/−1), 3.20 eV above the valence-band top and 3.41 eV below the conduction-band bottom. That isn't among the levels above, since the state at a charge of −1 misses being stable by 0.09 eV where it comes nearest. In that state, with one unpaired electron and 72% of the atoms' spin on one O, it has 1 Si at 1.78 Å, 1 O at 2.10 Å and 1 Ca at 2.41 Å.", "In the study in r²SCAN, the last hole at a charge of +2 and +1 is bound hardly more deeply, if at all, than one that traps itself in the perfect crystal, which gains 0.97 eV with its self-interaction avoided. So it may belong or pass to the host, and those charges may not be stable. HSE06 often makes so wide a gap too narrow, by a few tenths of an eV or, in the widest, by over 2 eV, so levels may lie further from one edge or both than is given, and one just inside the true gap may be missed.", "The remaining notes are on the crystal's structure and ground state.", "The crystal lies 14 meV per atom above another structure of this formula, a measured one (COD 9005777) in space group P-1 too but with its atoms arranged differently."]}, "run_times": {"this_property": ["Our DFT code, r²SCAN single point (30 atoms, 32 k-points): 10 s on 16 vCPUs (AMD EPYC).", "Our DFT code, HSE06 single point with band energies (30 atoms, 18 k-points, bands at 6 k-points): 2.8 min on 16 vCPUs (AMD EPYC).", "Our DFT code, r²SCAN single point with band energies (30 atoms, 60 k-points, bands at 4 k-points): 13 s on 16 vCPUs (AMD EPYC).", "Our DFT code, r²SCAN DFPT Γ-point phonons, permittivity and Born charges with their ground state (30 atoms, 32 k-points, further k-points of its own for the field's response): 1.9 min on 16 vCPUs (AMD EPYC).", "pydefect, finite-size charge corrections, 85 runs: 1 to 4 s each on 4 vCPUs, summing to 3.4 min.", "Its runs, timed or not, include those on the perfect crystal, and the semilocal search for the defect's structures."]}}